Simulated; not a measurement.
{"formula": "La3Ga4Cl", "space_group": "I4/mcm", "property": "plasma frequency and Fermi velocity", "method": {"name": "r²SCAN", "program": "The DFT code and BoltzTraP2 26.3.1", "known_error": "In our tests on 28 metals, its plasma frequencies missed the measured ones by 13% in the median and were mostly too high, most of all in the magnets Fe and FeSn, at 1.7 and 2.6 times the measured."}, "notes": ["BoltzTraP2 interpolated the bands from 150 irreducible k-points. The sums over the Fermi surface are at 300 K, without spin–orbit coupling. The plasma frequency is Drude's, unscreened. All electrons are taken to have one mean free path λ, which isn't calculated. Correlations that make electrons heavier are left out."], "structure": {"cell": {"a": 8.197, "c": 11.419}, "sites": [["La", "4a", 0, 0, 0.25], ["La", "8h", 0.1606, 0.6606, 0], ["Ga", "16l", 0.1427, 0.6427, 0.2998], ["Cl", "4c", 0, 0, 0]], "relaxed_in": "r²SCAN", "starting_structure": "a measured one from the Crystallography Open Database"}, "values": {"plasma_frequency_eV": 2.61, "rms_fermi_velocity_1e5_m_per_s": 4.54, "resistivity_times_mean_free_path_1e-16_ohm_m2": 34.4, "lowest_plasma_frequency_eV": 2.48, "highest_plasma_frequency_eV": 2.86, "resistivity_times_mean_free_path_along_best_axis_1e-16_ohm_m2": 28.5, "resistivity_times_mean_free_path_along_worst_axis_1e-16_ohm_m2": 38.4}, "ground_state": {"method": "r²SCAN", "program": "dft", "energy_above_hull_meV_per_atom": 0, "magnetic_order": "none"}, "notes_on_the_results": {"notes": ["The plasma frequency is 2.48 eV in the ab plane and 2.86 along c, with a root mean square of 2.61. On their own k-mesh, these sums have 0.30 states per eV and atom at the Fermi level.", "The resistivity times λ is 38.4 × 10⁻¹⁶ Ω m² in the ab plane and 28.5 along c, with a harmonic mean of 34.4."]}, "run_times": {"this_property": ["r²SCAN single point with band energies, 5 runs (16 atoms, 5×5×5 k-mesh): from 12 s (bands at 27 k-points) to 44 s (bands at 320 k-points) on 16 vCPUs (AMD EPYC), summing to 2.4 min.", "BoltzTraP2, band interpolation and Boltzmann transport, 3 runs (16 atoms, 6 bands): from 3 s (27 irreducible k-points) to 4 s (59 irreducible k-points) on 4 vCPUs (AMD EPYC), summing to 10 s.", "Together these used 38 vCPU-minutes."]}}